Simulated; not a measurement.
{"formula": "InTa7O19", "space_group": "P-6c2", "property": "elastic stiffness", "method": {"name": "r²SCAN, from the stresses under strains of about 1% with the atoms relaxed, at 0 K", "program": "dft", "known_error": "In our tests of r²SCAN on semiconductors and insulators without moments, the bulk modulus was typically 6% from the measured one (167 crystals), and the shear modulus 4%, mostly too high (57)."}, "notes": ["The constants are the independent ones, in Voigt's notation, with x along a and y in the plane of a and b.", "The first three moduli are a polycrystal's, as Hill's means of Reuss's and Voigt's bounds, and they give the sound speeds and the Debye temperature. The hydrostatic bulk modulus is a single crystal's, in the limit of zero pressure. The minimum conductivity is Cahill's estimate of what vibrations alone would carry in the same solid fully disordered, at high temperature, and isn't the crystal's.", "An elastically stable crystal can still have unstable vibrations.", "The values leave out spin–orbit coupling.", "The remaining notes are on the crystal's structure and ground state.", "The gap in r²SCAN is typically 20 to 30% too narrow, by our tests."], "caution": "Some of these results are doubtful; see the notes after them.", "structure": {"cell": {"a": 6.19, "c": 20.011}, "sites": [["In", "2a", 0, 0, 0], ["Ta", "2c", "1/3", "2/3", 0], ["Ta", "12l", 0.0268, 0.3324, 0.1558], ["O", "4g", 0, 0, 0.1369], ["O", "4h", "1/3", "2/3", 0.1622], ["O", "6k", 0.0493, 0.301, 0.25], ["O", "12l", 0.0987, 0.3678, 0.0553], ["O", "12l", 0.4213, 0.0876, 0.6529]], "relaxed_in": "r²SCAN", "starting_structure": "a calculated one from the Materials Project"}, "values": {"bulk_modulus_GPa": 206, "shear_modulus_GPa": 46.8, "young_modulus_GPa": 131, "poisson_ratio": 0.39, "elastically_stable": true, "elastic_constants_GPa": {"C11": 299, "C12": 259, "C13": 93.8, "C33": 375, "C44": 51.1}, "density_g_per_cm3": 8.43, "hydrostatic_bulk_modulus_GPa": 206, "bulk_modulus_bounds_GPa": [206, 207], "shear_modulus_bounds_GPa": [34.1, 59.5], "universal_anisotropy_index": 3.7, "bulk_over_shear_modulus": 4.41, "young_moduli_along_x_y_z_GPa": [73.7, 73.7, 343], "linear_compressibilities_along_x_y_z_per_TPa": [1.47, 1.47, 1.93], "longitudinal_sound_speed_km_per_s": 5.65, "transverse_sound_speed_km_per_s": 2.36, "mean_sound_speed_km_per_s": 2.67, "debye_temperature_K": 344, "minimum_lattice_thermal_conductivity_W_per_m_K": 1.1}, "ground_state": {"method": "r²SCAN", "program": "dft", "energy_above_hull_meV_per_atom": 32, "magnetic_order": "none"}, "notes_on_the_results": {"notes": ["The crystal is so anisotropic that its polycrystal's shear modulus, and what follows from that, is only a rough guide."]}, "run_times": {"this_property": ["r²SCAN relaxation in a fixed cell for the elastic constants, 2 runs (54 atoms, 50 k-points, 5 steps): 2.7 to 5.0 min each on 4 vCPUs (Intel Xeon).", "r²SCAN relaxation in a fixed cell for the elastic constants, 2 runs (54 atoms, 50 k-points): 4 s (1 step) and 7 s (6 steps) on one H100 GPU.", "r²SCAN relaxation in a fixed cell for the elastic constants (54 atoms, 50 k-points, 6 steps): 1.9 min on 16 vCPUs (AMD EPYC).", "Together these used 62 vCPU-minutes and 11 s of an H100."]}}